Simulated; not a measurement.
{"formula": "KH3F4", "space_group": "R-3c", "property": "lattice thermal conductivity", "of": {"temperature_K": 300}, "method": {"name": "the phonons' Boltzmann equation with three-phonon, four-phonon and isotope scattering, and wave-like tunnelling between branches, on forces from r²SCAN", "program": "The DFT code, phono3py 4.13 and FourPhonon 1.3, with our own scripts for the force constants", "known_error": "In our tests near 300 K, some in PBEsol, crystals that were too anharmonic for this method or had imaginary modes came out at 0.3 to 4 times the measured value."}, "notes": ["An element's sites are numbered in the order in which the structure lists them.", "Wavevectors q are in the reciprocal axes of the conventional cell.", "The remaining notes are on the crystal's structure and ground state.", "The gap of a halide in r²SCAN is typically 25 to 35% too narrow, by our tests."], "caution": "Some of these results are doubtful; see the notes after them.", "structure": {"cell": {"a": 7.437, "c": 11.509}, "sites": [["K", "6b", 0, 0, 0], ["H", "18e", 0.1909, 0, 0.25], ["F", "6a", 0, 0, 0.25], ["F", "18e", 0.3226, 0, 0.25]], "relaxed_in": "r²SCAN", "starting_structure": "a measured one from the Crystallography Open Database"}, "values": {"conductivity_W_per_m_K": null}, "ground_state": {"method": "r²SCAN", "program": "dft", "energy_above_hull_meV_per_atom": 0, "magnetic_order": "none"}, "notes_on_the_results": {"notes": ["The conductivity isn't settled, since in displacements as large as thermal motion's at 300 K the cubic forces are 30.4% of the harmonic ones, and we trust force constants of the lattice at rest only up to 30%. The fitted force constants give no imaginary phonon.", "The calculation gives its phonons a mean width of 43.4% of their frequencies, counting none as over 100%, which is too wide for the method, whose limit is 8%. That width may be the method's error, since the crystal has stiff bonds, with phonons up to 3192 cm⁻¹, and where such bonds swing, as in a molecular ion, this method can overstate four-phonon scattering. Without four-phonon scattering, whose calculated rates are unsure once they are so high, the mean width would be 6.7%. The solution itself came to 1.20 W/(m K), as a mean over directions. That and the figures below may be far off, and count as no values. In our tests, crystals that were too anharmonic mostly came out at 0.4 to 0.9 times their measured conductivities, but CuI at 4 times. The force constants were fitted to the forces in 84 randomly displaced supercells, with Born charges found by perturbation theory with r²SCAN.", "By direction, the solution came to 1.65 W/(m K) in the plane of a and b, and 0.32 along c.", "The heat capacity is 2.29 MJ/(m³ K). In displacements as large as classical thermal motion's, the cubic forces are 30% of the harmonic ones. The strongest bonds set that figure, which says little of a loosely held atom. Over all the modes, most of which carry little heat, the phonons' widths are on average 43.4% of their frequencies, and would be 6.7% without four-phonon scattering. Four-phonon collisions make 50% of the scattering of those that carry the heat.", "Half of the heat is carried by phonons below 39 cm⁻¹, and nine tenths below 142, in a spectrum that reaches 3192 and whose widest gap runs from 1045 to 2820. Half is carried by free paths of over 2.4 nm, in modes that hold 0.79% of the heat capacity. Half is carried by phonons that are faster than 2.0 km/s, and half by those that live longer than 1.0 ps. These medians follow whichever modes still carry the heat, so more scattering can raise them. Those figures are of the mean over directions. In the worst one, half of the heat is carried by modes that hold 0.56% of the heat capacity, and the carriers' velocities have a median component that way of 1.4 km/s, and their lifetimes a median of 0.95 ps. In the best, those are 0.37%, 1.6 km/s and 1.1 ps.", "By frequency, in steps of 20 cm⁻¹ from zero, the shares of the heat are 15, 36, 19, 5, 3, 5, 6, 5 and 3%, with 4% above 180. By branch, counted from the lowest at each wavevector, the first 6 carry 19, 36, 17, 1, 1 and 1%, and the other 42 together 26%.", "These are the 8 modes with the largest shares of the heat on this mesh of 441 wavevectors, each with its number of equivalent wavevectors, its frequency, speed and lifetime, and their joint share: branch 2 at q = (1/7, 0, 0), ×6, 20 cm⁻¹, 2.6 km/s, 5.8 ps, 9.6%; branch 3 at q = (1/7, 0, 0), ×6, 36 cm⁻¹, 4.6 km/s, 1.5 ps, 7.7%; branch 2 at q = (0, 1/7, 1/3), ×6, 28 cm⁻¹, 2.2 km/s, 3.0 ps, 3.9%; branch 2 at q = (1/7, 1/7, 0), ×6, 33 cm⁻¹, 2.4 km/s, 2.9 ps, 3.4%; branch 2 at q = (1/7, 1/7, 1/3), ×12, 36 cm⁻¹, 2.1 km/s, 1.5 ps, 2.7%; branch 3 at q = (0, 1/7, 1/3), ×6, 43 cm⁻¹, 3.5 km/s, 0.82 ps, 2.7%; branch 2 at q = (2/7, 0, 0), ×6, 38 cm⁻¹, 2.5 km/s, 2.3 ps, 2.7%; branch 1 at q = (1/7, 0, 0), ×6, 13 cm⁻¹, 1.7 km/s, 3.6 ps, 2.5%. The modes nearest Γ also stand for the longer waves that the mesh misses, so their shares, and those of the lowest frequencies, depend on the mesh. The four-phonon rates are sampled at random, so the lifetime and share of a mode that is scattered mostly that way can be far off.", "It would be 36% higher without four-phonon scattering, the same with one isotope of each element, and the same by relaxation times. Tunnelling between modes gives 84% of it, or 1.0 W/(m K), which is left out of the shares of the heat above. Our own correction for the longest sound waves, which phono3py's mesh samples poorly, gives 3% of the conductivity. In grains of 100 nm, whose walls scatter every phonon, it is 1.20 W/(m K), or 100% as much. That includes 1.0 W/(m K) of tunnelling, which was calculated again with the walls' scattering added to the modes' widths. Of the heat in those grains, tunnelling aside, half is carried below 40 cm⁻¹ and nine tenths below 142, and the lowest three branches carry 71%. With tunnelling, the conductivity within such a grain is 1.63 W/(m K) along a, 1.63 along b and 0.32 along c. Tunnelling isn't calculated again for the mean values without four-phonon scattering and with one isotope of each element, but is held at 1.0 W/(m K).", "By the fitted force constants, the lowest optical mode at Γ is 65 cm⁻¹, moving the atoms mostly along c, with 96% of its kinetic energy on F (96% on F2); and the lowest mode of the waves that double the cell, at q = (0, 1/2, 1), is 52 cm⁻¹, with 53% of its kinetic energy on K and 45% on F (25% on F2 and 20% on F1). A mode can be low because its atoms are heavy, so these shares needn't show which atom is held most loosely.", "At 300 K its phonons are strongly damped. Heat then also shifts their frequencies, which is left out, and can change the value by a third or more. The widths and the four-phonon share may be too high, and the conductivity too low, since the crystal has stiff bonds, with phonons up to 3192 cm⁻¹, and where such bonds swing, as in a molecular ion, this method can overstate four-phonon scattering. Hydrogen's zero-point motion is large, and its effect on the force constants is left out. In our test, r²SCAN gave LiH 1.5 times its measured conductivity, and NaH 3 times a pressed pellet's.", "A separate calculation of its harmonic spectrum, by frozen waves, found no imaginary mode at its own wavevectors."]}, "run_times": {"this_property": ["Drawing of randomly displaced supercells: 2 s on 4 vCPUs (Intel Xeon).", "r²SCAN single point, 24 runs: from 10 s (48 atoms, 6 k-points) to 17 s (48 atoms, 2×2×2 k-mesh) on 4 vCPUs (AMD EPYC), summing to 5.0 min.", "r²SCAN single point, 64 runs: from 5 s (80 atoms, 4 k-points) to 11 s (80 atoms, 9 k-points) on 16 vCPUs (AMD EPYC), summing to 7.9 min.", "r²SCAN DFPT permittivity and Born charges with their ground state (16 atoms, 50 k-points, further k-points of its own for the field's response): 7 s on 16 vCPUs (AMD EPYC).", "phono3py and FourPhonon, phonon Boltzmann transport with three-phonon scattering and randomly sampled four-phonon processes, after a fit of force constants to given forces (16 atoms, 441 three-phonon q-points): 5.4 min on 16 vCPUs (AMD EPYC).", "Together these used 3.9 vCPU-hours."]}}